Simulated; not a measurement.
{"formula": "LiFePt6", "space_group": "Fm-3m", "property": "plasma frequency and Fermi velocity", "method": {"name": "r²SCAN", "program": "The DFT code and BoltzTraP2 26.3.1", "known_error": "In our tests on 28 metals, its plasma frequencies missed the measured ones by 13% in the median and were mostly too high, most of all in the magnets Fe and FeSn, at 1.7 and 2.6 times the measured."}, "notes": ["BoltzTraP2 interpolated the bands from 165 irreducible k-points. The sums over the Fermi surface are at 300 K, without spin–orbit coupling. The plasma frequency is Drude's, unscreened. All electrons are taken to have one mean free path λ, which isn't calculated. Correlations that make electrons heavier are left out.", "These are the figures of the magnetic order that is given, and can change much with that order.", "The remaining notes are on the crystal's structure and ground state.", "r²SCAN can give a metal moments that are too large, or that the real one lacks, and can choose the wrong order."], "values": {"plasma_frequency_eV": 5.85, "rms_fermi_velocity_1e5_m_per_s": 5.35, "resistivity_times_mean_free_path_1e-16_ohm_m2": 8.31, "spin_polarisation_of_current_percent": 8}, "structure": {"cell": {"a": 7.732}, "sites": [["Li", "4a", 0, 0, 0], ["Fe", "4b", 0.5, 0.5, 0.5], ["Pt", "24d", 0, 0.25, 0.25]], "relaxed_in": "r²SCAN", "starting_structure": "a calculated one, made by putting other elements into a structure from the Materials Project or the Crystallography Open Database and relaxing it with the learned potential PET-OMat"}, "ground_state": {"method": "r²SCAN", "program": "dft", "energy_above_hull_meV_per_atom": 0, "magnetic_order": "ferromagnetic"}, "notes_on_the_results": {"notes": ["The mean plasma frequency is 4.30 eV for the majority spin and 3.96 eV for the minority spin, which add in squares. In these sums the two spins have 0.36 and 0.30 states per eV and atom, with root-mean-square velocities of 5.31 and 5.40 × 10⁵ m/s. With one relaxation time, the current's spin polarisation is 8%, in favour of the majority spin."]}, "run_times": {"this_property": ["r²SCAN single point with band energies, 2 runs (8 atoms, 9×9×9 k-mesh, spin-polarised): 26 s (bands at 35 k-points) and 32 s (bands at 72 k-points) on 4 vCPUs (Intel Xeon).", "r²SCAN single point with band energies, 3 runs (8 atoms, 9×9×9 k-mesh, spin-polarised): from 10 s (bands at 165 k-points) to 27 s (bands at 320 k-points) on 16 vCPUs (Intel Xeon), summing to 57 s.", "BoltzTraP2, band interpolation and Boltzmann transport, 3 runs (8 atoms, 21 bands): from 18 s (35 irreducible k-points) to 33 s (165 irreducible k-points) on 4 vCPUs (Intel Xeon), summing to 74 s.", "Together these used 24 vCPU-minutes."]}}